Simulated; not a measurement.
{"formula": "Cu2ZnSnS4", "space_group": "Pmn2_1", "property": "point defect", "of": {"defect": "Sn on Zn's site"}, "method": {"name": "r²SCAN supercell at one k-point, searched from several starting structures in PBEsol, corrected for its size, and set against HSE06's band edges", "program": "VASP 6.6.1, with our DFT code for the band edges and the permittivity, and pydefect 0.10.1 for the correction", "known_error": "This sort of defect wasn't checked systematically, but donors' levels deeper than 0.1 eV were 0.4 eV from measured ones on average, and anion vacancies' 0.6 eV; formation energies were 0.5 eV off for Schottky and Frenkel pairs, nearly all in halides, and a like calculation of neutral oxygen vacancies was 0.8 eV off."}, "notes": ["Charges from +2 to 0 were calculated, in a supercell of 64 atoms whose images lie 11.9 Å apart. There, at one mean-value k-point, away from Γ, VASP relaxed nine defect structures with PBEsol, and then, with r²SCAN, the best at each charge that the defect held. A relaxation stops, often at its first step in the second functional, once it is predicted to gain under 4 meV more in the first or 8 meV in the second, and that gain is counted. One that runs out of steps may have up to 50 meV left. The size correction (after Kumagai and Oba) uses a static permittivity of 9.9 to 11.2 by axis, from our DFT code's perturbation theory with r²SCAN. That functional gives this crystal a direct gap of only 0.39 eV, so the permittivity is a rough one, from a coarse k-mesh that avoids the points of high symmetry.", "The remaining notes are on the crystal's structure and ground state.", "A real form can lie above another if it is made at high pressure or temperature. DFT can also misrank two forms, as r²SCAN puts rutile above anatase, and hcp Co above bcc.", "r²SCAN puts Cu's and Ag's filled d levels too high, so such a compound's gap is typically 0.6 to 1.1 eV too narrow, and can close."], "caution": "Some of these results are doubtful; see the notes after them.", "values": {"host_band_gap_eV": 1.22, "stable_charges": [2, 1, 0], "further_charges_may_be_stable": true, "transition_levels": [{"charges": "+2/+1", "above_valence_band_eV": 0.48, "below_conduction_band_eV": 0.74}, {"charges": "+1/0", "above_valence_band_eV": 0.69, "below_conduction_band_eV": 0.53}], "formation_energy_with_fermi_level_at_valence_band_top_eV": {"+2": 0.1, "+1": 0.58, "0": 1.27}, "formation_energy_with_fermi_level_in_mid_gap_eV": 1.19, "growth_for_these_energies": {"favours_the_defect": "most", "chemical_potentials_from_elements_at_0_K_eV": {"Sn": -0.14, "Zn": -1.13}, "in_equilibrium_with": ["the phases into which the crystal would decompose, in its place", "solid SnS from the Materials Project", "solid Cu₃SnS₄ from Alexandria"]}, "unpaired_electrons": {"+2": 0, "+1": 1, "0": 0}, "capture_of_a_carrier": {"charge_before": 0, "captures": "hole", "zero_phonon_line_eV": 0.69, "relaxation_energy_eV": 0.29, "mean_phonon_energy_meV": 22, "huang_rhys_factor": 12.8, "classical_barrier_to_nonradiative_capture_eV": 0.14, "emission_peak_if_radiative_eV": 0.4, "emission_width_at_300_K_eV": 0.29}}, "structure": {"cell": {"a": 7.607, "b": 6.615, "c": 6.304}, "sites": [["Cu", "4b", 0.2508, 0.1683, 0], ["Zn", "2a", 0, 0.3341, 0.4953], ["Sn", "2a", 0, 0.664, 0.9957], ["S", "2a", 0, 0.3177, 0.867], ["S", "2a", 0, 0.671, 0.383], ["S", "4b", 0.2432, 0.1554, 0.3628]], "relaxed_in": "r²SCAN", "starting_structure": "a calculated one from the Materials Project"}, "ground_state": {"method": "r²SCAN", "program": "our DFT code", "energy_above_hull_meV_per_atom": 10, "magnetic_order": "none"}, "notes_on_the_results": {"notes": ["Aligned by the mean electrostatic potential, HSE06's valence-band top lies 0.68 eV below r²SCAN's, and its conduction-band bottom 0.13 eV above r²SCAN's, whose gap is 0.41 eV with the supercell's settings. These values leave out spin–orbit coupling, which hardly changes the ground state's gap. Unless it is said below, a deep level stays put while those edges move, so its depth changes by that edge's shift.", "At a charge of +2, it has 4 S at 2.45 Å, where Zn had 4 S at 2.35 Å. At a charge of +1, with one unpaired electron and 72% of the atoms' spin on one Sn and four S, it has 4 S at 2.60 Å, where Zn had 4 S at 2.35 Å. At a charge of 0, it has 4 S at 2.70 to 2.77 Å, where Zn had 4 S at 2.35 Å.", "These energies put the crystal 10 meV per atom above its competing phases of other formulas, which is within the functional's error, so it is taken as level with them, which narrows the chemical potentials' range or fixes them.", "At a charge of 0 the defect can capture a hole from the valence-band top, which frees 0.69 eV. The atoms then move, by 3.0 amu^½ Å in mass-weighted distance, and give 0.29 eV to phonons, so the emission peaks at 0.40 eV. Of that relaxation, 0.02 eV is the correction for the cell's size, mostly for the ions' polarisation beyond it. The motion and its forces are only those within the cell. By the forces that set off that motion, the phonons' mean energy is 22 meV, and so the Huang–Rhys factor is 13. That makes the band 0.19 eV wide at half its height in the cold, and 0.29 eV at 300 K. The two states' parabolas cross 0.14 eV up, which is the classical barrier to capture without light. Any error in HSE06's gap passes into these energies. Stiff modes rule the phonons' mean energy, so the Huang–Rhys factor is a lower bound. In our tests in GaN, this method's emission peaks were 0.15 to 0.9 eV too low.", "No run was made at a negative charge, since the search stops where PBEsol shows no level of the defect's own for more electrons, so such a state isn't ruled out. Not every starting structure settled in the search for a distortion that traps an electron at a charge of +2, so a lower state at a charge of +1 may have been missed.", "The level (+2/+1) lies inside r²SCAN's own valence band, and would leave the gap if it moved with that edge to HSE06's. The charge +1 is stable by only 0.10 eV, which is within this method's error, so it may not be stable at all. Only the nearest neighbours are listed, so longer bonds may be left out.", "The remaining notes are on the crystal's structure and ground state.", "Another structure of this formula, a measured one (COD 4328658) in space group I-4, lies 8 meV per atom below the crystal."]}, "run_times": {"this_property": ["Our DFT code, r²SCAN single point (16 atoms, 36 k-points): 27 s on 4 vCPUs (Intel Xeon).", "Our DFT code, HSE06 single point (16 atoms, 54 k-points): 2.9 min on 16 vCPUs (AMD EPYC).", "Our DFT code, r²SCAN single point with band energies (16 atoms, 64 k-points, bands at 4 k-points): 48 s on 4 vCPUs (Intel Xeon).", "Our DFT code, r²SCAN DFPT permittivity and Born charges with their ground state (16 atoms, 36 k-points): 5.3 min on 16 vCPUs (AMD EPYC).", "Our DFT code, r²SCAN DFPT Γ-point phonons with their ground state (16 atoms, 36 k-points): 75 min on 16 vCPUs (AMD EPYC).", "pydefect, finite-size charge corrections, 8 runs: 2 to 3 s each on 4 vCPUs (AMD EPYC), summing to 20 s.", "Its runs, timed or not, include those on the perfect crystal, and any on an element, but not those behind its hull of competing phases."]}}